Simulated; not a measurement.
{"formula": "K2Li2ZrSe4", "space_group": "C2/m", "property": "effective masses", "method": {"name": "r²SCAN without spin–orbit coupling or phonons, as the bare bands' conductivity masses, averaged over each edge's carriers at 300 K", "program": "The DFT code and BoltzTraP2 26.3.1", "known_error": "In our tests against HSE06 with spin–orbit coupling, r²SCAN's mean masses were 8% off for the electrons of 12 semiconductors and 13% off for the holes of nine, which were mostly too light."}, "notes": ["A carrier's mass is the harmonic mean over directions.", "The distance to the next band is the least at one k-point, among the states within 0.1 eV of the edge.", "Values are capped at 50 mₑ. A heavier mass is only rough, and the interpolation's noise can make it far too light.", "The remaining notes are on the crystal's structure and ground state.", "The gap in r²SCAN is typically 20 to 30% too narrow, by our tests."], "structure": {"cell": {"a": 15.013, "b": 4.057, "c": 7.707, "beta": 110.25}, "sites": [["K", "4i", 0.1377, 0, 0.561], ["Li", "4i", 0.3192, 0, 0.0153], ["Zr", "2a", 0, 0, 0], ["Se", "4i", 0.1911, 0, 0.1746], ["Se", "4i", 0.4862, 0, 0.231]], "relaxed_in": "r²SCAN", "starting_structure": "a calculated one from the Alexandria database"}, "values": {"electron_mass_mₑ": 0.57, "electron_masses_by_direction_mₑ": {"along b": 0.26, "along c": 0.73, "normal to the bc plane": "over 50"}, "electron_density_of_states_mass_mₑ": 1.4, "effective_density_of_conduction_states_at_300_K_per_cm3": 4.3e+19, "conduction_bottom_at": "Γ", "distance_to_the_next_conduction_band_eV": 1.13, "hole_mass_mₑ": 0.76, "hole_masses_by_direction_mₑ": {"along b": 0.31, "at 2° from a": 1.4, "at 2° from the normal to the ab plane": 37}, "hole_density_of_states_mass_mₑ": 1.9, "effective_density_of_valence_states_at_300_K_per_cm3": 6.7e+19, "valence_top_at": "Γ", "distance_to_the_next_valence_band_eV": 0.04}, "ground_state": {"method": "r²SCAN", "program": "dft", "energy_above_hull_meV_per_atom": 0, "magnetic_order": "none"}, "notes_on_the_results": {"notes": ["Electrons, whose edge lies at Γ: 0.26 mₑ along b, 0.73 along c and 85 normal to the bc plane, with a harmonic mean of 0.57. Their density-of-states mass, with all bands and valleys, is 1.44 mₑ. At the edge's own wavevector, the next band lies 1.24 eV higher. Among the states within 0.1 eV of the edge, that vertical distance falls to about 1.13 eV."]}, "run_times": {"this_property": ["r²SCAN single point with band energies, 2 runs (9 atoms, 48 k-points): 7 s (bands at 1 k-point) and 18 s (bands at 72 k-points) on 4 vCPUs (Intel Xeon).", "r²SCAN single point with band energies, 4 runs (9 atoms, 48 k-points): from 10 s to 23 s (both of those: bands at 320 k-points) on 16 vCPUs (Intel Xeon), summing to 67 s.", "BoltzTraP2, band interpolation and Boltzmann transport (9 atoms, 4 bands, 518 irreducible k-points): 5 s on 4 vCPUs (AMD EPYC).", "Together these used 20 vCPU-minutes."]}}